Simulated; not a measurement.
{"series": "SiF4* → SiF3* + F* on Mo₃Si(110)", "what_changes": "the layer that covers the face", "about": "These values are gathered from the members' own records, and the series may have further members that aren't given here. A pair of members is compared in the methods that have both. The methods disagree on it if two put it in opposite orders, each by more than any stated margin, and it's otherwise too close to tell if one is within that margin. Signs are counted likewise. A percentage is null where the mean size is within the margin. Agreement between methods doesn't show that they're right.", "quantities": [{"quantity": "the top above the free molecule, in eV", "methods_and_checks": ["Plane-wave PAW DFT. rev-vdW-DF2 made the structures and vibrations, from starts that learned potentials proposed, and r²SCAN+rVV10, optB88-vdW and RPBE are single points on those structures. optB88-vdW is close kin to rev-vdW-DF2, so their agreement shows little. RPBE has no dispersion, so it binds large fragments too weakly, to the slab and to each other. A star marks what is adsorbed. Energies are electronic, with no zero-point energy unless they say so. PET-MAD ran with D3 dispersion. A covered cell keeps its whole layer, and no barrier to getting through that is counted. Against 15 barriers of small molecules on Ru, Rh, Ir and NiAl, derived from measurements (three are those of functionals that match molecular beams, one of them RPBE), the mean absolute error was 0.41 eV (46% of the mean size) in rev-vdW-DF2, 0.50 (55%) in r²SCAN+rVV10, 0.35 (39%) in optB88-vdW and 0.16 (18%) in RPBE. On average rev-vdW-DF2 put the 7 from the gas 0.56 eV (77%) too low, the 5 splittings on the surface 0.29 eV (31%) too low and the 3 recombinations 0.28 eV (22%) too high. In rev-vdW-DF2, 29 differences between them of over 0.2 eV (0.87 on average) were 58% off, and 86% had the right sign. So rev-vdW-DF2 missed our pass mark (0.2 eV and 25%, with differences under 50% off and 85% right in sign). RPBE met it. Trends between faces are barely tested. No measured case had a halogen, a precursor or a large ligand, or was on Mo or a silicide. That check is of clean faces. Among spectators only two values were checked, water's binding among O on Ru and CO's barrier to burning among O on Rh (with 0.44 of a layer, against the measured 0.5), and the mean absolute error was 0.18 eV (20% of the mean size) in rev-vdW-DF2, 0.33 (37%) in r²SCAN+rVV10, 0.18 (21%) in optB88-vdW and 0.27 (30%) in RPBE. These are too few for a pass."], "members": [{"member": "none", "rev-vdW-DF2": 0.43, "r²SCAN+rVV10": 0.52, "optB88-vdW": 0.37, "RPBE": 1.15}, {"member": "F*, 20 in the cell, or 14.8 a nm²", "note": "Its own record lists doubts. ", "r²SCAN+rVV10": 2.16, "optB88-vdW": 2.21, "RPBE": 3.67}, {"member": "Si*, 20 in the cell, or 14.8 a nm²", "note": "Its own record lists doubts. ", "rev-vdW-DF2": 0.83, "r²SCAN+rVV10": 0.97, "optB88-vdW": 0.69, "RPBE": 1.57}]}]}